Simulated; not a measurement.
{"series": "Permittivity and gap: rutile TiO₂ with n times 1 Te for Ti, in the lowest arrangement found, stress-free", "what_changes": "the share", "about": "These values are gathered from the members' own records, and the series may have further members that aren't given here. A pair of members is compared in the methods that have both. The methods disagree on it if two put it in opposite orders, each by more than any stated margin, and it's otherwise too close to tell if one is within that margin. Signs are counted likewise. A percentage is null where the mean size is within the margin. Agreement between methods doesn't show that they're right.", "quantities": [{"quantity": "1000 over the mean static permittivity", "methods_and_checks": [{"for": ["n = 0"], "about": "DFT in VASP at 0 K, in small ordered cells, from structures that the learned potential PET-MAD proposed. Each functional has its own relaxations. A ferroelectric cell's permittivity is that of one frozen domain. So a dopant or strain that makes it more polar can lower it here, and yet raise it at room temperature, by bringing the Curie point nearer. No such permittivity has a check against measurements. Of the checks against measurements that bear on such cells, r²SCAN+rVV10 passed 1 and missed 2, as the members' records say. Undoped rutile TiO₂ is much too soft here. Its permittivity in r²SCAN+rVV10 is about 270 along a and 440 along c, against a measured 90 and 167 at room temperature, and 115 and 251 at 4 K (Samara and Peercy). So it probably turns polar too readily with strain or dopants. In PBEsol even the stress-free crystal distorts, by its vibration at (½, ½, ¼), which the real one doesn't."}, {"for": ["n = 1 in 16 formula units, Ti₁₅TeO₃₂", "n = 1 in 8 formula units, Ti₇TeO₁₆"], "about": "DFT in VASP at 0 K, in small ordered cells, from structures that the learned potential PET-MAD proposed. Each functional has its own relaxations. A ferroelectric cell's permittivity is that of one frozen domain. So a dopant or strain that makes it more polar can lower it here, and yet raise it at room temperature, by bringing the Curie point nearer. No such permittivity has a check against measurements. Of the checks against measurements that bear on such cells, r²SCAN+rVV10 passed 1 and missed 3, as the members' records say. It missed the check of changes with doping and alloying. A doped cell is one arrangement in one shape of cell, either of which can decide the sign of a change. Undoped rutile TiO₂ is much too soft here. Its permittivity in r²SCAN+rVV10 is about 270 along a and 440 along c, against a measured 90 and 167 at room temperature, and 115 and 251 at 4 K (Samara and Peercy). So it probably turns polar too readily with strain or dopants. In PBEsol even the stress-free crystal distorts, by its vibration at (½, ½, ¼), which the real one doesn't."}], "members": [{"member": "n = 0", "note": "Its own record lists a doubt.", "r²SCAN+rVV10": 3.1, "PBEsol": 2.1, "LDA": 4.1}, {"member": "n = 1 in 16 formula units, Ti₁₅TeO₃₂", "note": "By formal charges, its ions' shifts give a polarisation in µC/cm² of 3.2 in r²SCAN+rVV10, 9 in PBEsol and 0.9 in the LDA. In r²SCAN+rVV10 a direction is too flat to resolve, so the value may be as low as 0. Its own record lists a doubt.", "r²SCAN+rVV10": 1.0, "PBEsol": 1.9, "LDA": 2.2}, {"member": "n = 1 in 8 formula units, Ti₇TeO₁₆", "note": "By formal charges, its ions' shifts give a polarisation in µC/cm² of 3.3 in r²SCAN+rVV10, 1.6 in PBEsol and 0 in the LDA. Its own record lists a doubt.", "PBEsol": 3.4, "LDA": 3.8}]}, {"quantity": "the permittivity between fields of ±1 MV/cm along the most polarisable axis", "methods_and_checks": [{"for": ["n = 0"], "about": "DFT in VASP at 0 K, in small ordered cells, from structures that the learned potential PET-MAD proposed. Each functional has its own relaxations. Of the checks against measurements that bear on such cells, r²SCAN+rVV10 passed none and missed 1, as the members' records say."}, {"for": ["n = 1 in 16 formula units, Ti₁₅TeO₃₂", "n = 1 in 8 formula units, Ti₇TeO₁₆"], "about": "DFT in VASP at 0 K, in small ordered cells, from structures that the learned potential PET-MAD proposed. Each functional has its own relaxations. Of the checks against measurements that bear on such cells, r²SCAN+rVV10 passed none and missed 1, as the members' records say. A doped cell is one arrangement in one shape of cell, either of which can decide the sign of a change."}], "members": [{"member": "n = 0", "note": "Its own record lists a doubt.", "r²SCAN+rVV10": 304.0, "PBEsol": 415.0, "LDA": 272.0}, {"member": "n = 1 in 16 formula units, Ti₁₅TeO₃₂", "note": "The field switches it in PBEsol. Its own record lists a doubt.", "r²SCAN+rVV10": 325.0, "PBEsol": 414.0, "LDA": 292.0}, {"member": "n = 1 in 8 formula units, Ti₇TeO₁₆", "note": "Its own record lists a doubt.", "r²SCAN+rVV10": 403.0, "PBEsol": 375.0, "LDA": 294.0}], "agreement": {"margin": 8.8, "all methods": {"on_each_member's_sign": {"agree": 3, "disagree": 0}, "on_each_pair's_order": {"agree": 0, "disagree": 2, "too_close_to_tell": 1}}, "PBEsol against r²SCAN+rVV10": {"on_each_member's_sign": {"agree": 3, "disagree": 0}, "on_each_pair's_order": {"agree": 0, "disagree": 2, "too_close_to_tell": 1}, "mean_difference": 57.3, "mean_absolute_difference_as_percent_of_the_mean_size": 22.1, "mean_absolute_difference_in_changes_between_members_as_percent_of_their_mean_size": 140.4}, "LDA against r²SCAN+rVV10": {"on_each_member's_sign": {"agree": 3, "disagree": 0}, "on_each_pair's_order": {"agree": 2, "disagree": 0, "too_close_to_tell": 1}, "mean_difference": -58.0, "mean_absolute_difference_as_percent_of_the_mean_size": 16.9, "mean_absolute_difference_in_changes_between_members_as_percent_of_their_mean_size": 77.8}}}, {"quantity": "the gap, in eV", "methods_and_checks": [{"for": ["n = 0"], "about": "DFT in VASP at 0 K, in small ordered cells, from structures that the learned potential PET-MAD proposed. Each functional has its own relaxations, but for the hybrids and any G₀W₀, which are on the r²SCAN+rVV10 structures. Of the checks against measurements that bear on such cells, HSE06 passed 1 and missed none, as the members' records say."}, {"for": ["n = 1 in 16 formula units, Ti₁₅TeO₃₂", "n = 1 in 8 formula units, Ti₇TeO₁₆"], "about": "DFT in VASP at 0 K, in small ordered cells, from structures that the learned potential PET-MAD proposed. Each functional has its own relaxations, but for the hybrids and any G₀W₀, which are on the r²SCAN+rVV10 structures. Of the checks against measurements that bear on such cells, HSE06 passed 1 and missed none, as the members' records say. A doped cell is one arrangement in one shape of cell, either of which can decide the sign of a change."}], "members": [{"member": "n = 0", "note": "Its own record lists a doubt.", "r²SCAN+rVV10": 2.21, "PBEsol": 1.87, "LDA": 1.84, "HSE06": 3.4, "dielectric-dependent hybrid": 3.0, "G₀W₀": 3.56}, {"member": "n = 1 in 16 formula units, Ti₁₅TeO₃₂", "note": "Its own record lists a doubt.", "r²SCAN+rVV10": 1.3, "PBEsol": 1.17, "LDA": 1.04, "HSE06": 2.19, "dielectric-dependent hybrid": 1.99}, {"member": "n = 1 in 8 formula units, Ti₇TeO₁₆", "note": "Its own record lists a doubt.", "r²SCAN+rVV10": 1.04, "PBEsol": 0.93, "LDA": 0.74, "HSE06": 1.91, "dielectric-dependent hybrid": 1.7}], "agreement": {"margin": 0.02, "all methods": {"on_each_member's_sign": {"agree": 3, "disagree": 0}, "on_each_pair's_order": {"agree": 3, "disagree": 0}}, "PBEsol against r²SCAN+rVV10": {"on_each_member's_sign": {"agree": 3, "disagree": 0}, "on_each_pair's_order": {"agree": 3, "disagree": 0}, "mean_difference": -0.193, "mean_absolute_difference_as_percent_of_the_mean_size": 12.7, "mean_absolute_difference_in_changes_between_members_as_percent_of_their_mean_size": 19.7}, "LDA against r²SCAN+rVV10": {"on_each_member's_sign": {"agree": 3, "disagree": 0}, "on_each_pair's_order": {"agree": 3, "disagree": 0}, "mean_difference": -0.31, "mean_absolute_difference_as_percent_of_the_mean_size": 20.4, "mean_absolute_difference_in_changes_between_members_as_percent_of_their_mean_size": 9.4}, "HSE06 against r²SCAN+rVV10": {"on_each_member's_sign": {"agree": 3, "disagree": 0}, "on_each_pair's_order": {"agree": 3, "disagree": 0}, "mean_difference": 0.983, "mean_absolute_difference_as_percent_of_the_mean_size": 64.8, "mean_absolute_difference_in_changes_between_members_as_percent_of_their_mean_size": 27.4}, "dielectric-dependent hybrid against r²SCAN+rVV10": {"on_each_member's_sign": {"agree": 3, "disagree": 0}, "on_each_pair's_order": {"agree": 3, "disagree": 0}, "mean_difference": 0.713, "mean_absolute_difference_as_percent_of_the_mean_size": 47.0, "mean_absolute_difference_in_changes_between_members_as_percent_of_their_mean_size": 11.1}}}]}